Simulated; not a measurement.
{"subject": "Diffusion of one Cu adatom on two layers of pseudomorphic Ta on W(110)", "series": ["Adatoms on two layers of pseudomorphic Ta on W(110), in which the adatom changes", "Cu adatoms on W(110), with a pseudomorphic cap beneath them, in which the cap changes"], "substrate": "The cell has Ta₃₂W₄₈ and one adatom, in 10.95 × 10.95 Å at 109°, and is 24.4 Å high. It was cut from the bcc crystal (a = 3.162 Å in r²SCAN+rVV10), with close-packed rows along x, and its lowest 32 atoms are held. The added element's arrangement is a chosen model, begun on the sites that continue the metal's own stacking, and wasn't compared with others, such as mixed, clustered or misfitted ones. The clean slab was relaxed in each semilocal method, also from one random shake, which found nothing lower by over 0.02 eV. No other reconstruction was tried, whatever the real face does.", "method": {"r²SCAN+rVV10": "Plane-wave PAW in the DFT code, with a cutoff of 450 eV (the middle of a smooth one), 3 × 3 k-points centred on Γ, Gaussian smearing of 0.15 eV extrapolated to zero, and a dipole correction. Sites and saddles were run without spin, unless a test of each found a lower magnetic state. Each site and saddle is converged to 0.03 eV/Å on DFT's own forces, and each saddle's DFT curvature along its path is negative or nearly zero, unless a doubt says otherwise. Forces had an SCF tolerance of 1e-6 eV an atom, which is looser than the default. Each energy had the default, and the program's search for lower electronic states.", "PBEsol": "Converged in the same way at its own lattice constant (-0.2%), with a cutoff of 420 eV. Its points began at r²SCAN+rVV10's, and it had no search of its own for other sites or paths.", "RPBE": "Converged in the same way at its own lattice constant (+1.1%), with a cutoff of 420 eV. Its points began at r²SCAN+rVV10's, and it had no search of its own for other sites or paths.", "search": "The learned potential PET-MAD-S v1.6.0 and then PET-OMat-S v1.0.0, corrected to this case's 11 r²SCAN+rVV10 points, proposed the structures. From 6 unlike places it found 1 site and traced 2 paths between sites, and 2 exchanges with one surface atom, of which DFT followed the lowest if it came within about 0.6 eV of the hops. Every energy here is DFT's, but which sites a saddle joins, and the stability of each point in other directions, rest on that corrected potential. An exchange that DFT didn't follow can still end far below the adatom's lowest site.", "left_out": "The energies have no zero-point or thermal part, and no spin–orbit coupling. The cell is neutral, and the surface has no defects but those named."}, "known_errors": ["No measurement on a strained, capped, alloyed or partly covered metal was compared. Against 87 measured barriers on flat faces, mostly of metals, r²SCAN+rVV10's median error is 26% (0.08 eV), more often too high than too low, which misses our mark of 20%. Between cases that share an adatom or a substrate and differ by over 0.1 eV, it has the right order in 169 of 186 pairs, with a mean error of 47% of the mean difference. The measurements have errors too, and those of different laboratories sometimes differ severalfold. On the 67 that all three have, the median errors are 25% in r²SCAN+rVV10, 26% in PBEsol and 19% in RPBE.", "Against 26 measured adsorption energies of metal atoms, nearly all on metals, r²SCAN+rVV10's median error is 26% (0.53 eV; always guessing the measured median gives 15%), and it binds too strongly in 21. That misses our mark of 10%.", "A harder search from other starts, begun on another potential, was made for 24 random cases of this sort. It changed none of 31 barriers by over 0.03 eV, and 2 more had a value in only one of the searches. Rearranged structures are only met by chance, and it met one over 0.1 eV below the usual search's lowest in 1 of those cases. In one its lowest site was 1.6 eV (20%) higher.", "In 15 random cases on flat metals, two more layers with a finer k-mesh and more vacuum changed barriers by a mean of 0.01 eV (2% of their mean size) and at most 0.03 eV, and adsorption energies by a mean of 0.04 eV (1% or less of their mean size) and at most 0.14 eV. In 1 case the larger cell gave no barrier. In one more the two cells' lowest sites were unlike structures, 2.8 eV apart.", "In 11 random cases on flat metals, a wider cell changed barriers by a mean of 0.01 eV (3% of their mean size) and at most 0.07 eV, and adsorption energies by a mean of 0.04 eV (1% of their mean size) and at most 0.11 eV. In one more the two cells' lowest sites were unlike structures, 1.1 eV apart."], "meanings": "An adsorption energy is from the clean slab and the free atom, and is negative where the atom binds. A barrier for hopping is the highest saddle on the lowest route that was found from the adatom's lowest site to a copy of it, less that site's energy. A structure counts as rearranged, and not as a site, if an atom of the slab has left its place, or if the adatom lies over 2 Å below where it would touch the slab from above (by covalent radii).", "energies_eV": {"barrier for hopping, in the easiest direction": {"r²SCAN+rVV10": 0.304, "PBEsol": 0.32, "RPBE": 0.264}, "adsorption energy": {"r²SCAN+rVV10": -4.118, "PBEsol": -3.997, "RPBE": -3.28}}, "agreement_between_methods": ["The barrier for hopping spans 0.056 eV among these 3 methods, or 19% of their mean size.", "The adsorption energy spans 0.838 eV among these 3 methods, or 22% of their mean size.", "They agree on the sign of each energy that more than one of them gives."], "rates_per_second": {"about": "At 25, 100, 250 and 400 °C, for crossing one copy of that saddle from the site that its barrier counts from, by transition-state theory with no tunnelling or recrossing. Every method takes r²SCAN+rVV10's prefactors, which treat the adatom alone, on a held slab, as a quantum harmonic oscillator. The prefactors haven't been checked against measurements, and an error of 0.1 eV in a barrier changes a rate 49-fold at 25 °C and 5.6-fold at 400 °C.", "hopping, in the easiest direction": {"prefactor": "1.3e12, 1.3e12, 1.3e12, 1.3e12 (from vibrations of 1.2, 3.4 and 5.5 THz at the site, and 3.1 and 5.7 THz across the saddle)", "r²SCAN+rVV10": "9.3e6, 1.0e8, 1.5e9, 6.8e9", "PBEsol": "5.0e6, 6.1e7, 1.1e9, 5.1e9", "RPBE": "4.4e7, 3.5e8, 3.7e9, 1.3e10", "fastest_over_slowest": "8.8, 5.7, 3.5, 2.6"}}, "routes_in_r²SCAN+rVV10": {"barrier for hopping, in the easiest direction": "Routes of this height span the whole plane. On the corrected potential one of them has 1 move, of 2.7 Å, and advances by (2.7, 0.0) Å."}, "sites_and_saddles_in_r²SCAN+rVV10": {"lowest site": {"place": "a long bridge (the lattice's own site)", "nearest_neighbours_A": "2 Ta at 2.56, 1 Ta at 2.91, 1 Ta at 2.92", "height_over_the_clean_slab's_outermost_atom_A": 1.96, "most_displaced_atom_of_the_slab": "Ta, by 0.06 Å", "adatom's_Bader_charge_e": -0.4, "adatom's_Hirshfeld_moment_muB": 0.0, "change_in_the_work_function_eV": -0.27, "atoms_around_the_adatom_A": "Cu 0.00 0.00 0.00; Ta -0.94 -1.34 -1.96; Ta 0.95 1.33 -1.96; Ta -1.79 1.27 -1.92; Ta 1.80 -1.27 -1.92; Ta 0.01 0.00 -4.34; Ta 0.00 3.88 -1.94; Ta -3.65 -1.29 -1.94; Ta 0.01 -3.88 -1.94; Ta 3.67 1.28 -1.94"}, "saddle of the hop": {"energy_over_the_lowest_site_eV": 0.304, "place": "a short bridge", "nearest_neighbours_A": "2 Ta at 2.52", "height_over_the_clean_slab's_outermost_atom_A": 2.05, "most_displaced_atom_of_the_slab": "Ta, by 0.07 Å", "adatom's_Bader_charge_e": -0.35, "adatom's_Hirshfeld_moment_muB": 0.0, "change_in_the_work_function_eV": -0.31, "adatom's_rough_share_of_the_motion_along_the_path": 0.97, "atoms_around_the_adatom_A": "Cu 0.00 0.00 0.00; Ta 0.47 -1.33 -2.08; Ta -0.47 1.33 -2.08; Ta -2.26 -1.27 -1.99; Ta 2.26 1.27 -1.99; Ta -3.21 1.31 -2.03; Ta 3.21 -1.30 -2.03"}}, "clean_surface": {"work_function_eV": {"r²SCAN+rVV10": 5.17, "PBEsol": 5.04, "RPBE": 4.82}, "top_layer's_d_band_centre_from_the_Fermi_level_eV": {"r²SCAN+rVV10": {"Ta": 1.27}}}, "free_atom": {"moment_muB": {"r²SCAN+rVV10": 1.0, "PBEsol": 1.0, "RPBE": 1.0}}, "run_times": ["r²SCAN+rVV10 relaxation of a bulk metal in the DFT code (1 atoms): 9 s on 8 vCPUs (AMD EPYC).", "r²SCAN+rVV10 relaxation of a clean slab (80 atoms): 785 s on 16 vCPUs (AMD EPYC).", "search for sites and paths on the learned potential PET-MAD-S v1.6.0 (81 atoms): 187 s on 8 vCPUs (Intel Xeon).", "r²SCAN+rVV10 single points that steer the search in the DFT code, 2 runs (81 atoms): 154 to 348 s each on 16 vCPUs (AMD EPYC, Intel Xeon).", "search for sites and paths on the learned potential PET-OMat-S v1.0.0, corrected to the DFT points so far, 2 runs (81 atoms): 180 to 270 s each on 8 vCPUs (AMD EPYC).", "r²SCAN+rVV10 points that settle a minimum, and its search for lower states, in the DFT code (81 atoms): 1,289 s on 16 vCPUs (Intel Xeon).", "r²SCAN+rVV10 points that settle a saddle, and its search for lower states, in the DFT code (81 atoms): 962 s on 16 vCPUs (AMD EPYC).", "r²SCAN+rVV10 single point of a clean slab, with the search for lower states, in the DFT code (80 atoms): 2,415 s on 16 vCPUs (Intel Xeon).", "r²SCAN+rVV10 states of a free atom in the DFT code (1 atoms): 31 s on 8 vCPUs (AMD EPYC).", "r²SCAN+rVV10 single points for the adatom's vibrations in the DFT code, 2 runs (81 atoms): 767 to 1,462 s each on 16 vCPUs (AMD EPYC 9755, Intel Xeon).", "PBEsol relaxation of a bulk metal in the DFT code (1 atoms): 8 s on 8 vCPUs (AMD EPYC).", "PBEsol relaxation of a clean slab, 2 runs (80 atoms): 40 to 394 s each on 16 vCPUs (AMD EPYC).", "PBEsol single point of a clean slab, with the search for lower states, in the DFT code (80 atoms): 454 s on 16 vCPUs (AMD EPYC).", "PBEsol states of a free atom in the DFT code (1 atoms): 11 s on 8 vCPUs (AMD EPYC).", "PBEsol points that settle a minimum, and its search for lower states, in the DFT code (81 atoms): 427 s on 16 vCPUs (AMD EPYC).", "PBEsol points that settle a saddle, and its search for lower states, in the DFT code (81 atoms): 493 s on 16 vCPUs (AMD EPYC).", "RPBE relaxation of a bulk metal in the DFT code (1 atoms): 7 s on 8 vCPUs (AMD EPYC).", "RPBE relaxation of a clean slab, 2 runs (80 atoms): 38 to 388 s each on 16 vCPUs (AMD EPYC).", "RPBE single point of a clean slab, with the search for lower states, in the DFT code (80 atoms): 573 s on 16 vCPUs (AMD EPYC).", "RPBE states of a free atom in the DFT code (1 atoms): 11 s on 8 vCPUs (AMD EPYC).", "RPBE points that settle a minimum, and its search for lower states, in the DFT code (81 atoms): 447 s on 16 vCPUs (AMD EPYC).", "RPBE points that settle a saddle, and its search for lower states, in the DFT code (81 atoms): 1,191 s on 16 vCPUs (Intel Xeon)."]}